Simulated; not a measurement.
{"subject": "Diffusion of Y along the coincidence interface of Cu(111) with Ti-terminated TiN(111)", "series": ["Solutes and the host's own atoms diffusing along the coincidence interface of Cu(111) with Ti-terminated TiN(111), in which the moving element changes", "Diffusion of Y along interfaces of Cu (fcc), in which the liner or cap changes"], "method": "Plane-wave PAW r²SCAN, at a cutoff of 510 eV, with no spin–orbit coupling, zero-point energy, tunnelling or entropy. The periodic cell has 147 sites and one defect, 8.8 Å from its images. Its size is fixed, as are the atoms at its second interface, 14.7 Å away through the Cu and 9.6 Å on the other side. The perfect crystal's cell has 108 sites, and meshes that are about as dense. A learned potential proposed the defect's forms and the hops between them, some of several atoms at once, from 4.5 Å into the Cu, where heights are negative, to 1.0 Å beyond the interface. The guest wasn't tried on the sites of the TiN or inside that, where it may lie lower. An optimiser of ours then relaxed on r²SCAN's forces the forms that might be lowest, and the forms and saddles of the lowest routes, aiming at 0.03 eV/Å, on 6 k-points and with a Gaussian smearing of 0.25 eV. Those runs had no spin. It passed by those of the host's hops that the potential, corrected by the case's DFT results, put about 0.3 eV or more under their route's top. Hops in which atoms pass from site to site in a ring round the cell were left out. Each relaxed hop was traced from end to end, in steps that move no atom by more than about 1 Å, so a short one may have no points but its ends and its top. No frequencies were calculated. Each energy is a single point on 35 k-points, with a search for lower electronic states, extrapolated from a smearing of 0.15 eV. There the program solves a few k-points and interpolates to the rest, and the search's trials take a coarser mesh. The other methods are such single points on r²SCAN's deciding structures, on 35 k-points, scaled to their own volume of Cu: PBEsol (480 eV, lengths × 0.9964) and RPBE (480 eV, lengths × 1.0269). Lengths, charges and moments are r²SCAN's. A route is a chain of hops that carries Y on without end, at least partly along the named direction, and its migration barrier is its highest point over that defect's lowest form. A guest and its vacancy or extra atom travel together, within about half the cell's width, so routes on which they part are left out. Each activation energy counts from the lowest state in its own cell, so where the interface binds the mover it can have a higher one than the crystal and still carry more. An activation energy adds the cost of forming that defect from the lowest state of Y in the same cell, with the host's atoms taken from or given to the perfect crystal.", "known_errors": "In random cases without a gap, a second search, twice as hard and on another potential, changed the easiest direction's value by 0.03 eV on average (2% of the mean value), and by over 0.1 eV in 4 of 32, and the other direction's by 0.02 eV on average (1% of the mean value), and by over 0.1 eV in 3 of 32. In tests, mostly of metals' grain boundaries, a new search in a cell of about twice the area changed the easiest direction's value by 0.15 eV on average (8% of the mean value), and by over 0.1 eV in 7 of 12, and the other direction's by 0.13 eV on average (6% of the mean value), and by over 0.1 eV in 3 of 11. One ordered boundary or interface at 0 K isn't a real one, which is more disordered and has many routes.", "lab_check": "This sort missed its lab check, of activation energies along wires' interfaces. Differences between liners or caps were off by 0.39 eV, or 128% of their measured size. Real liners and caps are often amorphous, and ours are crystals.", "clean_interface": {"method": "r²SCAN", "surface_cells_of_wire_and_partner": [4, 3], "angle_between_their_shortest_lattice_vectors_deg": 30.0, "wire_strain_percent": 0, "partner_principal_strains_percent": [-2.4, -2.4], "wire_thickness_A": 14.7, "partner_thickness_A": 9.6, "wire_atoms_in_a_full_layer": 12, "wire_atoms_added_at_the_interface": 0, "wires_outer_layers": [{"atoms": 12, "spacing_from_the_partners_first_layer_A": 2.27}], "pairs_across_the_interface": {"Cu-N": {"shortest_A": 3.52}, "Cu-Ti": {"shortest_A": 2.5, "within_3.5_A": {"pairs_per_nm2": 54.2, "mean_A": 2.87}}}, "work_of_separation_J_m2": 3.65, "work_of_parting_one_layer_within_the_wire_J_m2": 3.0, "found_by": "learned potentials' searches over translations and the number of the wire's atoms, with the lowest forms relaxed in r²SCAN. The orientation and termination were chosen, and the interface was kept sharp."}, "doubts": ["Some of these results are doubtful; see the notes after them."], "in_the_perfect_crystal": [{"defect": "Y on a site", "searched": {"PET-MAD": {"starts": 5, "forms": 1}, "r²SCAN": {"forms": 1}}, "forms": [{"form": "A", "Y": {"neighbours_A": {"Cu": [2.68, 2.68, 2.68, 2.68, 2.68, 2.68, 2.68, 2.68, 2.68, 2.68, 2.68, 2.68]}, "next_atom_beyond_those_A": 3.55, "Voronoi_volume_A3": 13.6, "from_the_nearest_Cu_site_A": 0.0, "Bader_charge_e": 1.51}, "over_the_lowest_form_eV": {"r²SCAN": 0.0}}], "lowest_form_over_the_lowest_state_of_Y_here_eV": {"r²SCAN": 0.0, "PBEsol": 0.0, "RPBE": 0.0}}, {"defect": "Y in place of Cu, with one Cu vacancy", "searched": {"PET-MAD": {"starts": 20, "forms": 6, "paths": 20}, "r²SCAN": {"forms": 2, "paths": 1, "further_tops_looked_at": 1}}, "forms": [{"form": "A", "Y": {"neighbours_A": {"Cu": [2.57, 2.57, 2.57, 2.57, 2.76, 2.76, 3.01, 3.01, 3.01, 3.01, 3.01, 3.02, 3.27]}, "next_atom_beyond_those_A": 3.62, "Voronoi_volume_A3": 16.2, "from_the_nearest_Cu_site_A": 0.83, "Bader_charge_e": 1.62}, "emptiest_Cu_site_before_it_was_emptied": {"neighbours_A": {"Cu": [2.53, 2.53, 2.53, 2.53, 2.53, 2.53, 2.53, 2.53, 2.53, 2.53, 2.53, 2.53]}, "next_atom_beyond_those_A": 3.58, "Voronoi_volume_A3": 11.4}, "nearest_atom_to_that_site_now_A": 1.69, "Y_to_that_A": 1.69, "over_the_lowest_form_eV": {"r²SCAN": 0.0}}, {"form": "B", "Y": {"neighbours_A": {"Cu": [2.67, 2.68, 2.68, 2.68, 2.68, 2.68, 2.68, 2.69, 2.69, 2.69, 2.7, 2.7]}, "next_atom_beyond_those_A": 3.53, "Voronoi_volume_A3": 13.7, "from_the_nearest_Cu_site_A": 0.03, "Bader_charge_e": 1.52}, "emptiest_Cu_site_before_it_was_emptied": {"neighbours_A": {"Cu": [2.53, 2.53, 2.53, 2.53, 2.53, 2.53, 2.53, 2.53, 2.53, 2.53, 2.53, 2.53]}, "next_atom_beyond_those_A": 3.58, "Voronoi_volume_A3": 11.4}, "nearest_atom_to_that_site_now_A": 2.37, "Y_to_that_A": 4.35, "over_the_lowest_form_eV": {"r²SCAN": 0.67}}], "lowest_form_over_the_lowest_state_of_Y_here_eV": {"r²SCAN": 0.42, "PBEsol": 0.55, "RPBE": 0.42}, "main_hops": [{"hop": 1, "between_forms": ["A", "B"], "atoms_that_move_A": [["Cu", 2.36], ["Y", 1.67]], "Y_at_the_top": {"neighbours_A": {"Cu": [2.61, 2.62, 2.62, 2.65, 2.69, 2.7, 2.78, 2.78, 2.79, 2.79, 2.85, 2.86]}, "next_atom_beyond_those_A": 3.29, "Voronoi_volume_A3": 14.4, "Bader_charge_e": 1.56}, "top_over_its_two_ends_eV": {"r²SCAN": [0.88, 0.21]}, "top_over_the_lowest_form_eV": {"r²SCAN": 0.88}}], "lowest_route_in_any_direction": {"hops_in_a_repeat": 7, "repeat_A": 2.53, "highest_hop": 1, "migration_barrier_eV": {"r²SCAN": 0.88, "PBEsol": 0.88, "RPBE": 0.72}}}, {"defect": "Y as an interstitial, or on a site beside an interstitial Cu atom", "not_calculated": "The learned potential put this defect's forms, and any routes that it found, over 1 eV above another's."}], "at_the_interface": [{"defect": "Y on a site", "searched": {"PET-MAD": {"starts": 20, "forms": 4}, "r²SCAN": {"forms": 3}}, "forms": [{"form": "A", "Y": {"height_A": -2.4, "neighbours_A": {"Cu": [2.73, 2.73, 2.75, 2.76, 2.76, 2.76, 2.78, 2.78, 2.78, 2.91, 2.91, 2.93, 3.19, 3.19, 3.2]}, "next_atom_beyond_those_A": 3.92, "Voronoi_volume_A3": 15.8, "from_the_nearest_Cu_site_A": 0.83, "Bader_charge_e": 1.65}, "host_atoms_well_off_their_sites": 5, "over_the_lowest_form_eV": {"r²SCAN": 0.0}}], "lowest_form_over_the_lowest_state_of_Y_here_eV": {"r²SCAN": 0.0, "PBEsol": 0.0, "RPBE": 0.0}}, {"defect": "Y in place of Cu, with one Cu vacancy", "searched": {"PET-MAD": {"starts": 96, "forms": 56, "paths": 747}, "r²SCAN": {"forms": 12, "paths": 12, "further_tops_looked_at": 22}}, "forms": [{"form": "A", "Y": {"height_A": -2.28, "neighbours_A": {"Cu": [2.58, 2.59, 2.63, 2.64, 2.78, 2.81, 2.87, 2.93, 2.98, 3.04, 3.21]}, "next_atom_beyond_those_A": 3.29, "Voronoi_volume_A3": 16.6, "from_the_nearest_Cu_site_A": 1.06, "Bader_charge_e": 1.63}, "emptiest_Cu_site_before_it_was_emptied": {"height_A": -1.16, "neighbours_A": {"Cu": [2.4, 2.49, 2.53, 2.53, 2.54, 2.54, 2.54, 2.59, 2.66], "Ti": [2.5]}, "next_atom_beyond_those_A": 3.12, "Voronoi_volume_A3": 12.5}, "nearest_atom_to_that_site_now_A": 1.62, "Y_to_that_A": 1.62, "host_atoms_well_off_their_sites": 1, "over_the_lowest_form_eV": {"r²SCAN": 0.0}}, {"form": "B", "Y": {"height_A": -2.4, "neighbours_A": {"Cu": [2.57, 2.59, 2.61, 2.62, 2.75, 2.76, 2.93, 2.95, 2.95, 2.96, 3.1, 3.15]}, "next_atom_beyond_those_A": 3.34, "Voronoi_volume_A3": 16.3, "from_the_nearest_Cu_site_A": 1.07, "Bader_charge_e": 1.62}, "emptiest_Cu_site_before_it_was_emptied": {"height_A": -1.16, "neighbours_A": {"Cu": [2.4, 2.49, 2.53, 2.53, 2.54, 2.54, 2.54, 2.59, 2.66], "Ti": [2.5]}, "next_atom_beyond_those_A": 3.12, "Voronoi_volume_A3": 12.5}, "nearest_atom_to_that_site_now_A": 1.45, "Y_to_that_A": 1.45, "over_the_lowest_form_eV": {"r²SCAN": 0.07}}, {"form": "C", "Y": {"height_A": -3.11, "neighbours_A": {"Cu": [2.57, 2.59, 2.6, 2.6]}, "next_atom_beyond_those_A": 2.88, "Voronoi_volume_A3": 16.6, "from_the_nearest_Cu_site_A": 1.11, "Bader_charge_e": 1.64}, "emptiest_Cu_site_before_it_was_emptied": {"height_A": -3.23, "neighbours_A": {"Cu": [2.5, 2.5, 2.5, 2.52, 2.52, 2.52, 2.54, 2.54, 2.54, 2.56, 2.56, 2.56]}, "next_atom_beyond_those_A": 3.57, "Voronoi_volume_A3": 11.4}, "nearest_atom_to_that_site_now_A": 1.4, "Y_to_that_A": 1.4, "over_the_lowest_form_eV": {"r²SCAN": 0.38}}], "main_hops": [{"hop": 1, "between_forms": ["one that isn't listed", "one that isn't listed"], "atoms_that_move_A": [["Cu", 2.33]], "Cu_at_the_top": {"height_A": -2.45, "neighbours_A": {"Cu": [2.36, 2.37, 2.44, 2.44, 2.53, 2.75, 2.82, 2.94], "Y": [2.72]}, "next_atom_beyond_those_A": 3.0, "Voronoi_volume_A3": 14.3, "Bader_charge_e": -0.07}, "top_over_the_lowest_form_eV": {"r²SCAN": 1.39}}, {"hop": 2, "between_forms": ["one that isn't listed", "one that isn't listed"], "atoms_that_move_A": [["Cu", 2.42], ["Cu", 2.4], ["Y", 1.21]], "Y_at_the_top": {"height_A": -3.2, "neighbours_A": {"Cu": [2.58, 2.59, 2.6, 2.67, 2.68, 2.73, 2.79, 2.8, 2.82, 2.86, 2.97, 3.09]}, "next_atom_beyond_those_A": 3.27, "Voronoi_volume_A3": 14.8}, "top_over_the_lowest_form_eV": {"r²SCAN": 1.4}}, {"hop": 3, "between_forms": ["A", "C"], "atoms_that_move_A": [["Cu", 3.25], ["Y", 1.26]], "Y_at_the_top": {"height_A": -2.87, "neighbours_A": {"Cu": [2.57, 2.64, 2.68, 2.68, 2.78, 2.79, 2.79, 2.82, 2.83, 2.88, 2.96, 2.98, 3.19]}, "next_atom_beyond_those_A": 3.52, "Voronoi_volume_A3": 15.4, "Bader_charge_e": 1.59}, "top": "A saddle that converged only to 0.02 eV/Å.", "top_over_its_two_ends_eV": {"r²SCAN": [1.44, 1.07]}, "top_over_the_lowest_form_eV": {"r²SCAN": 1.44}}, {"hop": 4, "between_forms": ["one that isn't listed", "one that isn't listed"], "atoms_that_move_A": [["Cu", 2.71], ["Y", 1.83]], "Y_at_the_top": {"height_A": -3.17, "neighbours_A": {"Cu": [2.6, 2.64, 2.67, 2.68, 2.69, 2.7, 2.76, 2.81, 2.81, 2.84, 2.84, 2.84]}, "next_atom_beyond_those_A": 3.26, "Voronoi_volume_A3": 14.5, "Bader_charge_e": 1.57}, "top_over_the_lowest_form_eV": {"r²SCAN": 1.45}}], "lowest_route_along_[-101]": {"hops_in_a_repeat": 17, "repeat_A": {"[-101]": 2.53, "[1-21]": 4.38}, "highest_hop": 4, "migration_barrier_eV": {"r²SCAN": 1.45, "PBEsol": 1.44, "RPBE": 1.15}}, "lowest_route_along_[1-21]": {"hops_in_a_repeat": 17, "repeat_A": {"[-101]": 2.53, "[1-21]": 4.38}, "highest_hop": 4, "migration_barrier_eV": {"r²SCAN": 1.45, "PBEsol": 1.44, "RPBE": 1.15}}}, {"defect": "Y as an interstitial, or on a site beside an interstitial Cu atom", "searched": {"PET-MAD": {"starts": 117, "forms": 27, "paths": 128}, "r²SCAN": {"forms": 1, "further_tops_looked_at": 4}}, "forms": [{"form": "A", "Y": {"height_A": -1.34, "neighbours_A": {"Cu": [2.56, 2.64, 2.66, 2.69, 2.7, 2.71, 2.72, 2.72, 2.75, 2.9, 3.24, 3.38], "Ti": [2.85, 3.16, 3.31]}, "next_atom_beyond_those_A": 3.75, "Voronoi_volume_A3": 14.8, "from_the_nearest_Cu_site_A": 0.33, "Bader_charge_e": 1.44}, "Cu_atom_farthest_off_a_site": {"height_A": -1.72, "neighbours_A": {"Cu": [2.19, 2.22, 2.26, 2.33, 2.39, 2.39, 2.4], "Y": [2.66]}, "next_atom_beyond_those_A": 2.98, "Voronoi_volume_A3": 10.9, "from_the_nearest_Cu_site_A": 1.53}, "Y_to_that_A": 2.66, "host_atoms_well_off_their_sites": 3, "over_the_lowest_form_eV": {"r²SCAN": 0.0}}], "main_hops": [], "lowest_route_along_[-101]": "None was finished.", "lowest_route_along_[1-21]": "None was finished."}], "result": {"in the perfect crystal": {"carried_in_r²SCAN_by": "Y in place of Cu, with one Cu vacancy", "activation_energy_eV": {"r²SCAN": 1.3, "PBEsol": 1.43, "RPBE": 1.14}}, "along [-101]": {"carried_in_r²SCAN_by": "Y in place of Cu, with one Cu vacancy", "activation_energy_eV": {"r²SCAN": 1.54, "PBEsol": 1.59, "RPBE": 1.37}}, "along [1-21]": {"carried_in_r²SCAN_by": "Y in place of Cu, with one Cu vacancy", "activation_energy_eV": {"r²SCAN": 1.54, "PBEsol": 1.59, "RPBE": 1.37}}, "easiest_top_over_the_lowest_state_in_the_perfect_crystal_eV": {"r²SCAN": 1.25, "PBEsol": 1.38, "RPBE": 0.99}, "easiest_direction_less_the_perfect_crystal_eV": {"r²SCAN": 0.24, "PBEsol": 0.16, "RPBE": 0.23}, "with_the_segregation_energy_counted": {"about": "That difference plus the segregation energy is the change in the activation energy of the flux of Y, while it's dilute and in equilibrium with the perfect crystal. A strongly bound one soon fills its sites, and then gains less.", "easiest_direction_less_the_perfect_crystal_eV": {"r²SCAN": -0.06, "PBEsol": -0.05, "RPBE": -0.15}, "agreement": "In r²SCAN and RPBE that flux has a lower activation energy along the interface. In PBEsol the difference is within 0.05 eV of zero. They span 0.10 eV, or 67% of the largest."}, "log10_rates": {"about": "The common logarithm of (kT/h) exp(−E/kT), per second, with that activation energy as E. The prefactor is assumed, and entropies and correlation are left out, so it may be off by a few powers of ten.", "at_100_C": {"easiest direction": {"r²SCAN": -7.9, "PBEsol": -8.6, "RPBE": -5.6, "spread": 3.0}, "perfect crystal": {"r²SCAN": -4.7, "PBEsol": -6.4, "RPBE": -2.5, "spread": 3.9}}, "at_400_C": {"easiest direction": {"r²SCAN": 1.6, "PBEsol": 1.2, "RPBE": 2.9, "spread": 1.7}, "perfect crystal": {"r²SCAN": 3.4, "PBEsol": 2.4, "RPBE": 4.6, "spread": 2.2}}}}, "structures": {"of": "Y in place of Cu, with one Cu vacancy, at the interface, relaxed in r²SCAN", "cell_A": [[7.5849, 4.3791, 0.0], [-7.5849, 4.3791, 0.0], [0.0, 0.0, 24.2582]], "interface_at_z_A": 12.13, "symbols": "N N N Ti Ti Ti N N N Ti Ti Ti N N N Ti Ti Ti Cu Cu Cu Cu Cu Cu Cu Cu Cu Cu Cu Cu Ti Ti Ti N N N Ti Ti Ti N N N Ti Ti Ti Ti Ti Ti N N N Ti Ti Ti N N N Ti Ti Ti Ti Ti Ti N N N Ti Ti Ti N N N Ti Ti Ti Cu Cu Cu Cu Cu Cu Cu Cu Cu Cu Cu Cu Cu Cu Cu Cu Cu Cu Cu Cu Cu Cu Cu Cu Cu Cu Cu Cu Cu Cu Cu Cu Cu Cu Cu Cu Cu Cu Cu Cu Cu Cu Cu Cu Cu Cu Cu Cu Cu Cu Cu Cu Cu Cu Cu Cu Cu Cu Cu Cu Cu Cu Cu Cu Cu Cu Cu Cu Cu Cu Y", "lowest_form_A": [[-1.7, 2.94, 19.38], [0.83, 1.48, 19.42], [3.36, 0.02, 19.42], [2.54, 1.51, 20.56], [-2.52, 4.37, 20.56], [-0.04, 2.94, 20.56], [-4.22, 7.32, 19.38], [-1.7, 5.86, 19.42], [0.83, 4.4, 19.42], [0.01, 5.89, 20.56], [-5.05, 8.75, 20.56], [-2.57, 7.32, 20.56], [0.83, 7.32, 19.38], [3.36, 5.86, 19.42], [5.89, 4.4, 19.42], [5.06, 5.89, 20.56], [0.01, 8.75, 20.56], [2.49, 7.32, 20.56], [0.97, 2.94, 22.84], [2.03, 0.63, 22.84], [4.56, 0.86, 22.84], [-1.7, 2.94, 22.77], [-1.56, 7.32, 22.84], [-0.5, 5.01, 22.84], [2.03, 5.24, 22.84], [-4.22, 7.32, 22.77], [3.5, 7.32, 22.84], [4.56, 5.01, 22.84], [7.08, 5.24, 22.84], [0.83, 7.32, 22.77], [2.5, 1.54, 13.28], [-2.55, 4.38, 13.27], [-0.04, 2.97, 13.33], [-0.86, 1.48, 14.41], [1.66, 0.04, 14.4], [1.66, 2.96, 14.47], [3.36, 0.04, 15.64], [-1.7, 2.96, 15.66], [0.82, 1.48, 15.64], [-0.01, 0.03, 16.91], [-0.01, 2.95, 16.92], [2.52, 1.49, 16.92], [1.67, 2.94, 18.19], [-0.85, 1.48, 18.19], [1.68, 0.03, 18.18], [-0.01, 5.91, 13.26], [-5.06, 8.76, 13.3], [-2.54, 7.34, 13.26], [-3.38, 5.87, 14.42], [-0.86, 4.43, 14.43], [-0.85, 7.35, 14.41], [0.82, 4.42, 15.66], [-4.22, 7.33, 15.66], [-1.7, 5.87, 15.64], [-2.54, 4.41, 16.91], [-2.54, 7.33, 16.92], [-0.01, 5.87, 16.92], [-0.86, 7.32, 18.18], [-3.38, 5.86, 18.19], [-0.85, 4.41, 18.19], [5.04, 5.9, 13.27], [-0.02, 8.78, 13.17], [2.51, 7.34, 13.26], [1.67, 5.87, 14.42], [4.21, 4.42, 14.43], [4.19, 7.33, 14.44], [5.89, 4.42, 15.63], [0.83, 7.34, 15.63], [3.36, 5.87, 15.65], [2.52, 4.41, 16.92], [2.51, 7.33, 16.91], [5.05, 5.87, 16.92], [4.2, 7.32, 18.18], [1.68, 5.86, 18.19], [4.21, 4.41, 18.19], [2.14, 2.14, 0.65], [3.39, -0.02, 0.66], [0.83, -0.03, 0.65], [-0.4, 2.19, 0.65], [3.41, 1.4, 2.72], [2.14, 3.58, 2.72], [-0.38, 3.58, 2.71], [0.88, 1.39, 2.72], [-0.36, 0.62, 4.79], [-1.62, 2.81, 4.75], [0.9, 2.81, 4.8], [2.16, 0.64, 4.81], [0.94, -0.14, 6.89], [-0.33, 2.04, 6.87], [2.17, 2.04, 6.93], [3.45, -0.13, 6.85], [-0.3, 3.51, 8.89], [3.49, 1.29, 8.95], [2.23, 3.5, 8.96], [1.3, 3.11, 11.28], [2.8, 0.25, 11.19], [-1.31, 2.74, 11.08], [-0.38, 6.52, 0.64], [0.86, 4.36, 0.65], [-1.7, 4.34, 0.65], [-2.93, 6.57, 0.65], [0.88, 5.78, 2.7], [-0.39, 7.96, 2.71], [-2.92, 7.97, 2.71], [-1.65, 5.77, 2.7], [-2.89, 5.0, 4.77], [-4.17, 7.19, 4.79], [-1.64, 7.19, 4.76], [-0.36, 4.99, 4.74], [-1.59, 4.23, 6.8], [-2.88, 6.42, 6.83], [-0.33, 6.39, 6.74], [0.94, 4.23, 6.84], [-2.84, 7.82, 8.91], [-1.55, 5.65, 8.81], [0.98, 5.68, 8.88], [-0.38, 7.7, 8.76], [-1.25, 7.17, 11.0], [-0.14, 4.93, 10.94], [-2.52, 5.12, 10.92], [-3.96, 7.13, 11.05], [4.67, 6.52, 0.64], [5.91, 4.35, 0.66], [3.35, 4.34, 0.65], [2.13, 6.58, 0.65], [5.94, 5.77, 2.71], [4.67, 7.96, 2.7], [2.14, 7.98, 2.71], [3.41, 5.78, 2.7], [2.16, 5.01, 4.77], [0.9, 7.21, 4.76], [3.42, 7.21, 4.76], [4.69, 5.0, 4.76], [3.45, 4.23, 6.84], [2.19, 6.44, 6.81], [4.7, 6.46, 6.78], [5.97, 4.24, 6.81], [2.32, 7.79, 8.92], [3.49, 5.66, 8.84], [5.85, 5.71, 8.81], [4.79, 7.9, 8.91], [3.92, 6.99, 11.03], [5.06, 4.8, 11.0], [2.44, 5.16, 10.94], [1.14, 7.18, 11.04], [0.66, 1.05, 9.85]], "top_of_the_easiest_route_A": [[-1.7, 2.94, 19.38], [0.83, 1.48, 19.42], [3.36, 0.02, 19.42], [2.54, 1.51, 20.56], [-2.52, 4.37, 20.56], [-0.04, 2.94, 20.56], [-4.22, 7.32, 19.38], [-1.7, 5.86, 19.42], [0.83, 4.4, 19.42], [0.01, 5.89, 20.56], [-5.05, 8.75, 20.56], [-2.57, 7.32, 20.56], [0.83, 7.32, 19.38], [3.36, 5.86, 19.42], [5.89, 4.4, 19.42], [5.06, 5.89, 20.56], [0.01, 8.75, 20.56], [2.49, 7.32, 20.56], [0.97, 2.94, 22.84], [2.03, 0.63, 22.84], [4.56, 0.86, 22.84], [-1.7, 2.94, 22.77], [-1.56, 7.32, 22.84], [-0.5, 5.01, 22.84], [2.03, 5.24, 22.84], [-4.22, 7.32, 22.77], [3.5, 7.32, 22.84], [4.56, 5.01, 22.84], [7.08, 5.24, 22.84], [0.83, 7.32, 22.77], [2.53, 1.5, 13.28], [-2.53, 4.38, 13.3], [-0.01, 2.93, 13.3], [-0.84, 1.46, 14.44], [1.69, 0.02, 14.44], [1.68, 2.94, 14.45], [3.36, 0.01, 15.66], [-1.69, 2.93, 15.66], [0.84, 1.47, 15.66], [-0.01, 0.01, 16.92], [-0.01, 2.94, 16.92], [2.52, 1.48, 16.92], [1.67, 2.94, 18.19], [-0.85, 1.47, 18.19], [1.68, 0.02, 18.19], [-0.0, 5.87, 13.24], [-5.04, 8.74, 13.27], [-2.56, 7.31, 13.28], [-3.38, 5.85, 14.44], [-0.85, 4.4, 14.43], [-0.86, 7.3, 14.44], [0.84, 4.4, 15.65], [-4.22, 7.31, 15.66], [-1.69, 5.86, 15.65], [-2.54, 4.4, 16.92], [-2.54, 7.31, 16.92], [-0.01, 5.85, 16.92], [-0.86, 7.32, 18.19], [-3.38, 5.85, 18.19], [-0.85, 4.4, 18.19], [5.07, 5.87, 13.31], [0.01, 8.72, 13.31], [2.5, 7.31, 13.26], [1.68, 5.84, 14.41], [4.21, 4.4, 14.45], [4.2, 7.31, 14.44], [5.89, 4.39, 15.66], [0.84, 7.3, 15.65], [3.36, 5.86, 15.65], [2.52, 4.4, 16.92], [2.52, 7.31, 16.92], [5.05, 5.85, 16.92], [4.2, 7.32, 18.19], [1.68, 5.85, 18.19], [4.21, 4.4, 18.19], [2.13, 2.21, 0.64], [3.37, 0.04, 0.65], [0.8, 0.03, 0.64], [-0.42, 2.26, 0.63], [3.38, 1.52, 2.71], [2.12, 3.71, 2.68], [-0.42, 3.71, 2.69], [0.84, 1.52, 2.68], [-0.42, 0.79, 4.72], [-1.68, 3.0, 4.74], [0.89, 3.01, 4.69], [2.1, 0.82, 4.76], [0.83, 0.07, 6.81], [-0.3, 2.3, 6.69], [2.12, 2.33, 6.88], [3.34, 0.13, 6.81], [1.03, 1.32, 8.92], [3.36, 1.66, 8.94], [0.56, 3.63, 8.84], [1.05, 2.8, 11.03], [2.2, 0.54, 10.99], [-0.32, 0.79, 11.06], [-1.65, 2.97, 11.34], [-0.4, 6.58, 0.64], [0.84, 4.42, 0.64], [-1.72, 4.41, 0.64], [-2.95, 6.64, 0.64], [0.85, 5.9, 2.69], [-0.43, 8.08, 2.69], [-2.95, 8.09, 2.7], [-1.69, 5.89, 2.68], [-2.94, 5.18, 4.78], [-4.2, 7.37, 4.78], [-1.69, 7.35, 4.73], [-0.43, 5.18, 4.73], [-1.63, 4.4, 6.88], [-2.93, 6.62, 6.84], [-0.44, 6.64, 6.79], [0.89, 4.52, 6.7], [-2.95, 8.06, 8.91], [-1.66, 5.89, 8.88], [0.79, 5.95, 8.85], [-0.39, 8.05, 8.89], [-1.51, 7.3, 10.98], [-0.41, 4.93, 10.85], [-2.91, 5.22, 10.98], [-4.16, 7.25, 11.11], [4.66, 6.59, 0.64], [5.89, 4.42, 0.64], [3.34, 4.42, 0.64], [2.11, 6.64, 0.63], [5.9, 5.9, 2.68], [4.63, 8.09, 2.7], [2.09, 8.1, 2.68], [3.38, 5.91, 2.67], [2.14, 5.2, 4.72], [0.84, 7.37, 4.74], [3.34, 7.4, 4.71], [4.64, 5.19, 4.73], [3.4, 4.45, 6.82], [2.11, 6.66, 6.78], [4.57, 6.7, 6.72], [5.9, 4.44, 6.77], [2.12, 7.96, 8.89], [3.24, 5.75, 8.86], [4.47, 8.32, 8.88], [3.56, 7.2, 10.93], [4.55, 4.93, 11.08], [2.03, 5.14, 10.92], [0.89, 7.26, 11.06], [-1.62, 1.81, 8.96]]}, "notes_on_the_results": {"doubts": ["For Y in place of Cu, with one Cu vacancy, at the interface: in this narrow cell it can travel through its periodic image, by a closed row of displaced atoms or by leaving a part of itself behind, which is no lone defect's route. Such forms, and the hops whose proposed paths do so, were set aside. ", "For Y as an interstitial, or on a site beside an interstitial Cu atom, at the interface: in this narrow cell its displaced atoms can form a row that closes on its own image, which is no lone defect. Such forms were set aside, with the hops whose proposed paths pass them, though one such form lies 2.04 eV lower in r²SCAN, at the relaxations' settings. "]}, "run_times": ["search for forms and paths on the learned potential PET-MAD, 34 runs (107 to 148 atoms): 2 to 4,380 s each on 8 vCPUs (AMD EPYC, Intel Xeon).", "search for forms and paths on the learned potential PET-MAD, 4 runs (146 to 148 atoms): 1,112 to 2,894 s each on 16 vCPUs (AMD EPYC, Intel Xeon).", "force constants on the learned potential PET-MAD, from which DFT's optimiser starts, 24 runs (146 to 148 atoms): 44 to 206 s each on 8 vCPUs (AMD EPYC, Intel Xeon).", "r²SCAN relaxations of forms, paths and saddles in the DFT code, 36 runs (146 to 148 atoms): 12 to 224 s each on one H100.", "r²SCAN single point, with a search for lower electronic states, in the DFT code, 14 runs (107 to 148 atoms): 37 to 63 s each on one H100.", "PBEsol stresses of the perfect crystal, for its lattice, in the DFT code (1 atoms): 4 s on 16 vCPUs (AMD EPYC).", "PBEsol single point, with a search for lower electronic states, in the DFT code, 9 runs (107 to 148 atoms): 23 to 35 s each on one H100.", "RPBE stresses of the perfect crystal, for its lattice, in the DFT code (1 atoms): 5 s on 16 vCPUs (AMD EPYC).", "RPBE single point, with a search for lower electronic states, in the DFT code, 9 runs (107 to 148 atoms): 24 to 40 s each on one H100.", "r²SCAN relaxations of forms, paths and saddles in the DFT code, 5 runs (107 to 146 atoms): 246 to 2,172 s each on 8 vCPUs (AMD EPYC 9755).", "r²SCAN single point, with a search for lower electronic states, in the DFT code (147 atoms): 46 s on one H200.", "PBEsol single point, with a search for lower electronic states, in the DFT code (147 atoms): 26 s on one H200.", "RPBE single point, with a search for lower electronic states, in the DFT code (147 atoms): 28 s on one H200."]}